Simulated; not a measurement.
{"formula": "PtGeAs", "space_group": "P2_1/c", "property": "band gap under pressure", "method": {"name": "r²SCAN, from cells of slightly less and more volume with the shape and atoms relaxed, at 0 K", "program": "dft", "known_error": "In our tests of r²SCAN on nine mostly stiff crystals without moments, the gap's dE/d ln V was on average 1.0 eV from the measured one and its dE/dP 7 meV per GPa, though a soft crystal's error per GPa can be many times that."}, "caution": "Some of these results are doubtful; see the notes after them.", "values": {"gap_slope_with_pressure_meV_per_GPa": null, "gap_slope_with_log_volume_eV": null, "least_direct_gap_slope_with_log_volume_eV": null, "hydrostatic_bulk_modulus_GPa": 136}, "structure": {"cell": {"a": 6.201, "b": 6.199, "c": 6.295, "beta": 115.29}, "sites": [["Pt", "4e", 0.2335, -0.0006, 0.216], ["Ge", "4e", 0.1629, 0.631, 0.3192], ["As", "4e", 0.3372, 0.1242, 0.6342]], "relaxed_in": "r²SCAN", "starting_structure": "a guess, made by putting other elements into another crystal's structure, and relaxing or resizing it with learned potentials"}, "ground_state": {"method": "r²SCAN", "program": "dft", "energy_above_hull_meV_per_atom": 0, "band_gap_eV": 0.06, "band_gap_with_spin_orbit_eV": 0.0, "magnetic_order": "none"}, "notes_on_the_results": {"notes": ["With 1% less and more volume (steps of 0.01 in ln V), and the shape and atoms relaxed, the pressure changes by +1.39 and −1.32 GPa, which is a bulk modulus of 136 GPa. Each 1% of volume changes a by 0.34%, b by 0.28% and c by 0.30%, and the angles too.", "The r²SCAN gap falls under 0.05 eV, which counts as none, when stretched, so no slope is given. From the squeezed cell to the stretched one, the conduction bands begin 0.068, 0.058 and 0.049 eV above the top of the valence bands.", "Spin–orbit coupling closes the gap in r²SCAN, so these values, which leave it out, may be far off.", "The remaining notes are on the crystal's structure and ground state.", "In r²SCAN, a gap as narrow as this crystal's is often half the real one, or less."]}, "run_times": {"this_property": ["r²SCAN relaxation in a fixed cell, 7 runs (12 atoms, 180 k-points): from 8 s (3 steps) to 16 s (5 steps) on 16 vCPUs, summing to 85 s.", "r²SCAN single point with band energies, 3 runs (12 atoms, 180 k-points, bands at 316 k-points): 19 to 36 s each on 16 vCPUs, summing to 83 s.", "Together these used 45 vCPU-minutes."]}}